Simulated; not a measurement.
{"formula": "Ca3Ag4Sn7", "space_group": "C2/m", "property": "Mössbauer parameters", "of": {"nucleus": "119Sn"}, "method": {"name": "r²SCAN", "program": "dft", "known_error": "In our tests its isomer shifts missed 27 measured ones by 0.12 mm/s on average, and its splittings were typically a quarter off, and too large for tin(II)."}, "notes": ["The parameters are for atoms at rest. Velocities are for the γ ray of 23.87 keV. The splitting has the sign of eQVzz, for the excited level's tabulated quadrupole moment Q of −132 mb (Stone, IAEA, INDC(NDS)-0833, 2021). A site's number counts its element's sites in the structure's order.", "The isomer shift is against CaSnO₃ or SnO₂, from the density at the nucleus by a straight line that is fitted to the measured shifts of 27 sites. How well it ranks similar crystals hasn't been tested.", "Spin–orbit coupling is left out, which can move the gradients at and beside Sn. In our tests it moved some heavy elements' by next to nothing, and Bi's in Bi₂Se₃ by over half.", "Where the asymmetry is near 1, the signs and Vzz's axis say little.", "The remaining notes are on the crystal's structure and ground state.", "r²SCAN puts grey tin, the reference for Sn, about 0.1 eV per atom too far below white tin, the metal (against the real difference in Mehl et al., arXiv:2010.07168). So a metal's formation energy can be about 0.1 eV too high for each Sn atom, as our fit to measured intermetallics also finds, with a wide scatter. That changes its energy above the hull only where elemental Sn is a competing phase."], "structure": {"cell": {"a": 16.978, "b": 4.706, "c": 10.89, "beta": 126.71}, "sites": [["Ca", "2a", 0, 0, 0], ["Ca", "4i", 0.3051, 0, 0.3154], ["Ag", "4i", 0.1472, 0, 0.4264], ["Ag", "4i", 0.3466, 0, 0.961], ["Sn", "2c", 0, 0, 0.5], ["Sn", "4i", 0.1595, 0, 0.898], ["Sn", "4i", 0.3403, 0, 0.7086], ["Sn", "4i", 0.4906, 0, 0.2905]], "relaxed_in": "r²SCAN", "starting_structure": "a calculated one from the Alexandria database"}, "values": {"sites": {"Sn1": {"isomer_shift_mm_per_s": 2.54, "quadrupole_splitting_mm_per_s": 1.59, "Vzz_1e21_V_per_m2": -17.7, "asymmetry": 0.72, "Vzz_axis": "at 26° to its shortest bond (to Ag)"}, "Sn2": {"isomer_shift_mm_per_s": 2.29, "quadrupole_splitting_mm_per_s": 1.41, "Vzz_1e21_V_per_m2": -16.9, "asymmetry": 0.08, "Vzz_axis": "at 38° to its shortest bond (to Ag)"}, "Sn3": {"isomer_shift_mm_per_s": 1.91, "quadrupole_splitting_mm_per_s": -0.53, "Vzz_1e21_V_per_m2": 6.36, "asymmetry": 0.18, "Vzz_axis": "along a (towards a neighbouring Sn)"}, "Sn4": {"isomer_shift_mm_per_s": 2.37, "quadrupole_splitting_mm_per_s": -0.99, "Vzz_1e21_V_per_m2": 10.5, "asymmetry": 0.95, "Vzz_axis": "along b"}}, "mean_isomer_shift_mm_per_s": 2.24}, "ground_state": {"method": "r²SCAN", "program": "dft", "energy_above_hull_meV_per_atom": 59, "magnetic_order": "none"}, "notes_on_the_results": {"notes": ["By Löwdin's projections, Sn1's valence shell holds 1.61 s and 2.68 p electrons, of which the p orbital along the axis of Vzz holds 1.14 electrons, and the two across it 0.77 each on average; Sn2's valence shell holds 1.58 s and 2.92 p electrons, of which the p orbital along the axis of Vzz holds 1.19 electrons, and the two across it 0.87 each on average; Sn4's valence shell holds 1.52 s and 2.73 p electrons, of which the p orbital along the axis of Vzz holds 0.83 electrons, and the two across it 0.95 each on average. These counts move charge from anions to cations, so they compare only between sites with like neighbours, and to about 0.03 electron. In our tests such counts followed large changes of a gradient, but not always those of about 10%. In a few test crystals an s electron was worth about +3.6 mm/s of shift, and a p electron −0.4."]}, "run_times": {"this_property": ["r²SCAN single point with electric field gradients, 2 runs (14 atoms): 17 s (288 k-points) and 32 s (576 k-points) on 16 vCPUs (AMD EPYC).", "r²SCAN single point (14 atoms, 288 k-points): 33 s on 16 vCPUs (Intel Xeon).", "Together these used 22 vCPU-minutes."]}}